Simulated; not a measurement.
{"formula": "AgCuAl2Se4", "space_group": "I-42m", "property": "point defect", "of": {"defect": "Al on Cu's site"}, "method": {"name": "HSE06 supercell at one k-point, with the atoms held where r²SCAN left them after a search in PBEsol, and corrected for its size", "program": "VASP 6.6.1, with our DFT code for the band gap and the permittivities, and pydefect 0.10.1 for the correction", "known_error": "This sort of defect wasn't checked systematically, but donors' levels deeper than 0.1 eV were 0.3 eV from measured ones on average, and anion vacancies' 0.5 eV."}, "notes": ["Charges from +2 to 0 were calculated, in a supercell of 48 atoms whose images lie 10.6 Å apart. There, at one mean-value k-point, away from Γ, VASP relaxed eleven defect structures with PBEsol, and then, with r²SCAN, the best at each charge that the defect held. A relaxation stops, often at its first step in the second functional, once it is predicted to gain under 4 meV more in the first or 8 meV in the second, and that gain is counted. One that runs out of steps may have up to 50 meV left. The size correction (after Kumagai and Oba) uses a static permittivity of 8.3 to 8.9 by axis.", "Only the nearest neighbours are listed, so longer bonds may be left out.", "The remaining notes are on the crystal's structure and ground state.", "r²SCAN puts Cu's and Ag's filled d levels too high, so such a compound's gap is typically 0.6 to 1.1 eV too narrow, and can close."], "caution": "Some of these results are doubtful; see the notes after them.", "structure": {"cell": {"a": 5.595, "c": 11.775}, "sites": [["Ag", "2a", 0, 0, 0], ["Cu", "2b", 0, 0, 0.5], ["Al", "4d", 0, 0.5, 0.25], ["Se", "8i", 0.2346, 0.2346, 0.368]], "relaxed_in": "r²SCAN", "starting_structure": "a calculated one from the Alexandria database"}, "values": {"host_band_gap_eV": 1.75, "stable_charges": [2, 0], "further_charges_may_be_stable": true, "transition_levels": [{"charges": "+2/0", "above_valence_band_eV": 1.48, "below_conduction_band_eV": 0.27}]}, "ground_state": {"method": "r²SCAN", "program": "our DFT code", "energy_above_hull_meV_per_atom": 34, "magnetic_order": "none"}, "notes_on_the_results": {"notes": ["VASP then ran HSE06 on three of the defect's structures and on the perfect cell, with the atoms held. Those are the states that were stable in r²SCAN or might become so, and the hybrid hasn't tested any other charge. The valence-band top is the perfect cell's highest level, moved by r²SCAN's step from its k-point to the true top, and the gap of 1.7 eV is HSE06's by our DFT code.", "As the Fermi level rises through the gap, the defect's charge goes from +2 to 0. (+2/0) lies 1.48 eV above the valence-band top and 0.27 eV below the conduction-band bottom. It takes more than one electron at once (negative U), and there the charge +1 lies 0.15 eV higher by a hydrogen-like estimate. No negative state was found to be stable in the gap.", "Counting from the valence-band top, the study from r²SCAN's energies, in the same gap, has (+2/0) at 1.41 eV.", "At a charge of +2, it has 4 Se at 2.41 Å, where Cu had 4 Se at 2.42 Å. At a charge of 0, it has 4 Se at 2.42 to 2.81 Å and 1 Ag at 2.48 Å, where Cu had 4 Se at 2.42 Å, and lies 0.7 Å off the site, and one Ag atom has moved 1.4 Å towards the defect's site.", "No run was made at a negative charge, since the search stops where PBEsol shows no level of the defect's own for more electrons, so such a state isn't ruled out."]}, "run_times": {"this_property": ["Our DFT code, r²SCAN single point (8 atoms, 75 k-points): 11 s on 4 vCPUs (Intel Xeon Platinum 8488C).", "Our DFT code, HSE06 single point (8 atoms, 75 k-points): 35 s on 16 vCPUs (Intel Xeon).", "Our DFT code, r²SCAN single point with band energies (8 atoms, 147 k-points, bands at 4 k-points): 12 s on 4 vCPUs (Intel Xeon).", "Our DFT code, r²SCAN DFPT Γ-point phonons, permittivity and Born charges with their ground state (8 atoms, 147 k-points, 8×8×8 k-mesh for the density and further k-points of its own for the field's response): 3.2 min on 4 vCPUs (Intel Xeon 6975P-C).", "pydefect, finite-size charge corrections, 12 runs: 2 to 4 s each on 4 vCPUs (Intel Xeon), summing to 37 s.", "Its runs, timed or not, include those on the perfect crystal, and the semilocal search for the defect's structures."]}}